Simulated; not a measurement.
{"formula": "Sr3PtO6", "space_group": "R-3", "property": "relaxed structure and formation energy", "method": {"name": "r²SCAN", "program": "our DFT code", "known_error": "On oxides and halides in our tests, it missed measured formation enthalpies by 0.07 eV per atom and volumes by 1% on average. Its competing phases and elements may have used any of our builds. Put on one zero, their energies agreed within 0.13 meV per atom in nine of ten, but about one magnetic run in fifty ended in another state."}, "notes": ["A learned potential took the relaxation's first steps, and DFT finished it. No distortion of lower symmetry was looked for, except any that an order of spins or orbitals brings, so the crystal may be unstable against one.", "The values with spin–orbit coupling rest on a further run, with no atom moved and the spins started along c. All the others leave it out. In our tests on six compounds, our DFT code and VASP differed by 0.01 eV per atom on average in the coupling's effect on the formation energy.", "The hull is built from a list of measured and predicted phases of these elements, in the same method. Most of those were relaxed by a learned potential and then loosely by DFT, which in a few left the potential's cell as it was.", "In our tests the cohesive energies of 22 transition metals missed by 0.4 eV per atom on average, and a compound carries its elements' errors in proportion.", "The states at the Fermi level are averaged over about 0.1 eV.", "A label such as Pt1 counts that element's sites, in the structure's order.", "The formation energy is relative to fcc Sr (ferromagnetic in r²SCAN, unlike the real metal; the moments lower that metal by about 8 meV per Sr atom), fcc Pt and O₂ molecules.", "Our list of phases has no other structure of this formula, so none was compared.", "Without a U, r²SCAN can turn an insulating oxide or halide with moments into a metal.", "The magnetic orders were compared without spin–orbit coupling, which is strong on Pt, and can change which is lowest.", "r²SCAN can give a metal moments that are too large, or that the real one lacks, and can choose the wrong order."], "caution": "Some of these results are doubtful; see the notes after them.", "structure": {"cell": {"a": 9.88, "c": 11.34}, "sites": [["Sr", "18f", 0.0409, 0.2696, 0.2014], ["Pt", "3a", 0, 0, 0], ["Pt", "3b", 0, 0, 0.5], ["O", "18f", 0.0266, 0.175, 0.9006], ["O", "18f", 0.0264, 0.1779, 0.405]], "relaxed_in": "r²SCAN", "before_relaxation": {"source": "a calculated one from the Alexandria database", "space_group": "R-3", "cell": {"a": 9.97, "c": 11.503}, "sites": [["Sr", "18f", 0.0409, 0.2687, 0.2022], ["Pt", "3a", 0, 0, 0], ["Pt", "3b", 0, 0, 0.5], ["O", "18f", 0.0269, 0.1757, 0.8997], ["O", "18f", 0.0269, 0.1799, 0.4053]]}}, "values": {"formation_energy_eV_per_atom": -2.053, "energy_above_hull_meV_per_atom": 63, "cohesive_energy_eV_per_atom": 4.86, "band_gap_eV": 0.0, "states_at_fermi_level_per_eV_per_atom": 0.61, "unenhanced_sommerfeld_coefficient_mJ_per_K2_per_mol_of_atoms": 1.44, "density_g_per_cm3": 5.76, "volume_Å3_per_atom": 15.98, "magnetic_order": "ferromagnetic", "kind_of_order_is_decided_in_this_method": true, "net_moment_μB_per_formula_unit": 2.0, "formation_energy_with_spin_orbit_eV_per_atom": -2.077, "band_gap_with_spin_orbit_eV": 0.0, "states_at_fermi_level_with_spin_orbit_per_eV_per_atom": 0.3, "dimensions_of_bonding": 3, "is_polar": false, "nearest_neighbours_Å": {"Pt–O": 1.96, "Sr–O": 2.46}, "neighbours": {"Sr": "6 O at 2.46 to 2.57 Å", "Pt1": "6 O at 1.97 Å [PtO₆ octahedron]", "Pt2": "6 O at 1.96 Å [PtO₆ octahedron]", "O1": "1 Pt at 1.97 Å and 3 Sr (1 at 2.46 and 2 at 2.47 Å)", "O2": "1 Pt at 1.96 Å and 3 Sr (1 at 2.46, 1 at 2.52 and 1 at 2.57 Å)"}, "shortest_distances_of_other_pairs_Å": {"Sr–Pt": 3.38, "Sr–Sr": 3.61}, "lowest_mixture_of_other_formulas": [{"formula": "Sr4PtO6", "space_group": "R-3c", "share_of_atoms": 0.5, "formation_energy_eV_per_atom": -2.488, "structure_is_from": "the Materials Project"}, {"formula": "Sr2Pt3O9", "space_group": "I23", "share_of_atoms": 0.255, "formation_energy_eV_per_atom": -1.404, "structure_is_by_analogy": true}, {"formula": "SrO2", "space_group": "C2/c", "share_of_atoms": 0.245, "formation_energy_eV_per_atom": -2.097, "structure_is_from": "OQMD"}], "energy_above_that_mixture_meV_per_atom": 63}, "notes_on_the_results": {"notes": ["Through its 6 O, Sr shares edges with 4 Sr and 2 Pt, and corners with 4 Sr (Sr–O–Sr 109 to 121°) and 2 Pt. Through its 6 O, each Pt shares edges with 6 Sr, and corners with 6 Sr.", "The SrO₂ in the mixture lies 9 meV per atom below a measured form, which is in space group I4/mmm (COD 1010114).", "The relaxed crystal is itself among the listed phases, one from Alexandria.", "Spin–orbit coupling's change in the states at the Fermi level is so large that it may come from a sharp peak in the density of states, and is then unreliable.", "By the formula's charges, its Pt has four 5d electrons, and in an octahedron spin–orbit coupling usually leaves such an ion with no moment (J = 0). So the real crystal may well have no moments on Pt, and no order of them. In our tests K₂OsBr₆ and Ba₂YIrO₆ kept their moments even with the coupling, though both are really non-magnetic (Warzanowski et al., doi:10.1103/PhysRevB.108.125120, 2023; and Hammerath et al., arXiv:1707.06027, 2017)."]}, "run_times": {"relaxation_and_ground_state": ["The learned potential PET-MAD, first guess at the structure, which DFT may not use (20 atoms): 19 s on 4 vCPUs (AMD EPYC).", "Our DFT code, r²SCAN single point, 3 runs (20 atoms): from 14 s (100 k-points, light settings) to 18 s (32 k-points, spin-polarised) on 4 vCPUs (AMD EPYC), summing to 48 s.", "Our DFT code, r²SCAN single point, 17 runs (spin-polarised): from 10 s (20 atoms, 100 k-points, light settings) to 6.7 min (80 atoms, 128 k-points) on 16 vCPUs (AMD EPYC), summing to 22 min.", "Our DFT code, r²SCAN relaxation, 4 runs (spin-polarised): from 29 s (20 atoms, 128 k-points, 5 steps) to 6.1 min (80 atoms, 32 k-points, 6 steps) on 16 vCPUs (AMD EPYC), summing to 11 min.", "Our DFT code, r²SCAN single point with band energies, 2 runs (20 atoms, 8×8×8 k-mesh, spin-polarised): 48 s (bands at 24 k-points) and 60 s (bands at 136 k-points) on 16 vCPUs (AMD EPYC).", "Our DFT code, r²SCAN single point with density of states (20 atoms, 54 k-points, 432-point k-mesh for the density of states, spin-polarised): 21 s on 16 vCPUs (AMD EPYC).", "Our DFT code, r²SCAN+SOC single point with density of states (20 atoms, 54 k-points, 432-point k-mesh for the density of states): 3.5 min on 16 vCPUs (AMD EPYC).", "Together these used 10 vCPU-hours."]}}